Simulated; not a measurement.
{"material": "rutile TiO₂ with 1 Sr for Ti and 2 Ta for Ti in 16 formula units, in the lowest arrangement found, stress-free", "wanted": "its energy against competing phases", "series": ["rutile TiO₂ with 1 Sr for Ti in 16 formula units, made neutral, in the lowest arrangement found, stress-free: what makes it neutral changes", "rutile TiO₂ with 1 M for Ti and 2 Ta for Ti in 16 formula units, in the lowest arrangement found, stress-free: M changes", "rutile TiO₂ with 1 Sr for Ti and 2 M for Ti in 16 formula units, in the lowest arrangement found, stress-free: M changes", "rutile TiO₂ with n times 1 Sr for Ti and 2 Ta for Ti, in the lowest arrangement found, stress-free: the share changes"], "method": "Plane-wave PAW DFT in VASP 6.6.1 (a patched build, r10 and r13), at 0 K and without spin, in a neutral periodic cell, Ti₁₃SrTa₂O₃₂. It has a cutoff of 600 eV, mostly the GW potentials, a correction for Pulay stress, and 8 k-points, moved a quarter of a step off Γ. The learned potential PET-MAD relaxed all 27 distinct arrangements of the added and missing atoms. It then searched for distortions from 201 shaken starts, and PBEsol relaxed its lowest 6 minima and went on from the lowest. The arrangements had two searches, of which the second and longer favoured symmetric ones, and replaced the first only if PBEsol put it 3 meV per formula unit lower. As the cell repeats, its added Sr and Ta atoms form endless rows of sites under 4.7 Å apart. Each functional relaxed the atoms and the lattice itself, and went on downhill wherever a vibration at Γ was unstable, alone or with a strain, whose stiffness was taken from the learned potential. So only distortions with this cell's period were tried. Each other phase has its own search and relaxations, in a cell and on a k-mesh of its own. The α-PbO₂-type cell had no test of its vibrations in DFT. For the α-PbO₂-type cell, each functional relaxed PBEsol's lowest form and at least one other, which PBEsol put within 20 meV per formula unit of its lowest, or within 5 meV for each 1% less volume, and which was over 2% denser or the first search's lowest. Each kept its own lowest that was still that phase. In the LDA the kept form came from a start that PBEsol had put higher. The other functionals then relaxed each such form too, and took it if it was lower and still that phase. Since the functionals then had different forms of the α-PbO₂-type cell, PBEsol and the LDA each relaxed another functional's form too. That gave no minimum of this phase over 0.5 meV per formula unit below the one that each functional already had, which may be such a form itself. HSE06's energies are for the r²SCAN+rVV10 structures, as PBEsol's on a fine k-mesh plus the hybrid's change from it on a coarse one. For the α-PbO₂-type cell it has the lower of two: on the form that r²SCAN+rVV10 kept, and on that functional's relaxation of the one that PBEsol had chosen.", "definitions": "A formula unit is that of the undoped host, TiO₂, with its share of any added or missing atoms. Energies have no zero-point or thermal part, and no surfaces. A cell's framework is the bonds of the cations on Ti's sites, up to 1.3 times each one's mean length. The cell counts as its phase while it keeps most of the ideal framework's bonds, gains few others, and keeps roughly its shape, so it may be tilted, distorted, or rebuilt around a dopant. Coordinations are Hoppe's effective ones.", "known_errors": ["Against measurements, where the first method is judged by marks that were set beforehand.", "The enthalpy from undoped rutile to anatase, brookite and α-PbO₂-type TiO₂, in r²SCAN+rVV10, PBEsol, the LDA and HSE06: 3 changes are off by 169%, 287%, 240% and 305% of their mean size (mark 50%); the sign is right in 0, 0, 0 and 0 of 3 (mark 100%). That misses.", "Every method here puts undoped anatase, brookite and α-PbO₂-type TiO₂ below rutile, though all three are measured to lie above it.", "In four cases, finer k-meshes moved these energies by up to 1.5 meV per formula unit (6% of that difference), and HSE06's by up to 4 meV (1% of that one).", "A doped cell is one arrangement, and not an average over them. So the arrangement, and the cell's shape, can decide the sign of a change, and of a trend with the share.", "The learned potential slightly favours polar forms. Of the first 135 cells that were searched again from another seed, two ended lower, by 1 and 4 meV per formula unit. "], "the anatase phase's energy over the rutile one's, in meV per formula unit": {"r²SCAN+rVV10": -5.3, "PBEsol": -65.1, "LDA": -28.9, "HSE06": -106.8, "methods_agree_on_the_sign": "yes"}, "the α-PbO₂-type phase's energy over the rutile one's, in meV per formula unit": {"r²SCAN+rVV10": -67.8, "PBEsol": -59.2, "LDA": -81.3, "HSE06": -41.9, "methods_agree_on_the_sign": "yes"}, "changes": {"from": "rutile TiO₂, stress-free", "the anatase phase's energy over the rutile one's, in meV per formula unit": {"r²SCAN+rVV10": -1.0, "PBEsol": -2.3, "LDA": 5.7, "HSE06": -15.5, "methods_agree_on_the_sign": "no"}, "the α-PbO₂-type phase's energy over the rutile one's, in meV per formula unit": {"r²SCAN+rVV10": -41.2, "PBEsol": -36.8, "LDA": -52.8, "HSE06": -35.7, "methods_agree_on_the_sign": "yes"}}, "each_phase_in_r²SCAN+rVV10": {"rutile": {"space_group": "P1", "a_b_c_A": [4.646, 4.649, 3.025], "volume_per_formula_unit_A3": 32.66, "mean_bond_A_and_coordination": {"Sr": [2.315, 6.0], "Ti": [1.95, 5.6], "Ta": [1.98, 5.9]}, "framework's_bonds": {"ideal": 96, "lost": 0, "new": 0}, "largest_shift_from_an_ideal_site_A": 0.48, "HSE06_gap_eV": 3.47}, "anatase": {"space_group": "C2", "a_b_c_A": [3.793, 3.793, 10.101], "volume_per_formula_unit_A3": 36.34, "mean_bond_A_and_coordination": {"Ta": [1.961, 5.9], "Ti": [1.94, 5.6], "Sr": [2.377, 6.0]}, "framework's_bonds": {"ideal": 96, "lost": 2, "new": 0}, "largest_shift_from_an_ideal_site_A": 0.72, "HSE06_gap_eV": 3.36}, "α-PbO₂-type": {"space_group": "C2", "a_b_c_A": [4.613, 5.493, 4.972], "volume_per_formula_unit_A3": 31.47, "mean_bond_A_and_coordination": {"Sr": [2.397, 6.8], "Ti": [1.94, 5.5], "Ta": [2.02, 6.0]}, "framework's_bonds": {"ideal": 96, "lost": 0, "new": 4}, "largest_shift_from_an_ideal_site_A": 0.76, "HSE06_gap_eV": 4.26}}, "notes_on_the_results": {"doubts": ["The α-PbO₂-type cell is partly rebuilt, since its framework has 4 bonds that the ideal phase lacks."]}, "run_times": ["a search with the learned potential PET-MAD, 3 runs (48 atoms): 306 to 413 s each on 16 vCPUs (AMD EPYC).", "a search with the learned potential PET-MAD, 3 runs (48 atoms): 311 to 458 s each on 32 vCPUs (AMD EPYC).", "PBEsol relaxation in VASP, 24 runs (48 atoms): 125 to 1,190 s each on 32 vCPUs (AMD EPYC, Intel Xeon).", "PBEsol forces on displaced atoms in VASP, 30 runs (48 atoms): 1,078 to 3,864 s each on 32 vCPUs (AMD EPYC, Intel Xeon).", "r²SCAN+rVV10 relaxation in VASP, 8 runs (48 atoms): 400 to 1,934 s each on 32 vCPUs (AMD EPYC).", "PBEsol permittivity and Born charges by perturbation theory in VASP, 3 runs (48 atoms): 1,503 to 3,266 s each on 32 vCPUs (AMD EPYC, Intel Xeon).", "r²SCAN+rVV10 forces on displaced atoms in VASP, 19 runs (48 atoms): 998 to 2,189 s each on 32 vCPUs (AMD EPYC, Intel Xeon).", "LDA relaxation in VASP, 6 runs (48 atoms): 251 to 1,246 s each on 32 vCPUs (AMD EPYC, Intel Xeon).", "LDA forces on displaced atoms in VASP, 10 runs (48 atoms): 204 to 2,929 s each on 32 vCPUs (AMD EPYC, Intel Xeon).", "r²SCAN+rVV10 relaxation under constant forces in VASP, 10 runs (48 atoms): 1,242 to 3,515 s each on 32 vCPUs (AMD EPYC, Intel Xeon).", "r²SCAN+rVV10 levels on a fine mesh in VASP (48 atoms): 1,792 s on 32 vCPUs (AMD EPYC).", "PBEsol relaxation under constant forces in VASP, 4 runs (48 atoms): 420 to 1,220 s each on 32 vCPUs (AMD EPYC, Intel Xeon).", "PBEsol levels on a fine mesh in VASP, 5 runs (48 atoms): 652 to 2,186 s each on 32 vCPUs (AMD EPYC, Intel Xeon).", "LDA permittivity and Born charges by perturbation theory in VASP (48 atoms): 2,503 s on 32 vCPUs (AMD EPYC).", "LDA relaxation under constant forces in VASP, 4 runs (48 atoms): 438 to 1,292 s each on 32 vCPUs (AMD EPYC, Intel Xeon).", "LDA levels on a fine mesh in VASP (48 atoms): 1,021 s on 32 vCPUs (AMD EPYC).", "HSE06 single point in VASP, 4 runs (48 atoms): 4,220 to 9,024 s each on 32 vCPUs (AMD EPYC, Intel Xeon).", "dielectric-dependent hybrid single point in VASP (48 atoms): 2,825 s on 32 vCPUs (AMD EPYC)."]}